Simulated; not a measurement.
{"material": "amorphous In₀.₈Nb₀.₂O₁.₇ on 4H-SiC", "family": "amorphous insulators on GaN and silicon carbide", "design": {"channel": "4H-SiC", "host": "In", "guest": "Nb", "share": 0.2, "nitrogen": 0}, "what": "one cell of amorphous In₀.₈Nb₀.₂O₁.₇", "formula": "In32Nb8O68", "method": "Quenched from the melt with the learned potential PET-MAD, which also gave the vibrations, and relaxed with its cell in r²SCAN (our DFT code). The gap with vibrations is from one snapshot, so its difference from the gap at rest is noisy. A gap is at Γ. It passes over one filled level for every 20 anions, and up to as many empty ones that are spread over fewer than ten atoms. The optical permittivity is from r²SCAN in VASP.", "check_against_measurements": {"summary": "Barriers for holes were compared with 18 photoemission values from three groups, mostly of simple oxides on GaN. A change of insulator within one group's values was 0.63 eV off, against 1.03 eV for predicting no change, but among the metal oxides alone it was hardly better than predicting no change. Barriers for electrons failed the same check (1.6 eV off, no better than no change), and oxynitrides, the interface's own dipole and the other properties are unchecked.", "properties": {"barrier for holes": {"bar": "missed, with an error in a change of 0.63 eV, where 0.5 was allowed and predicting no change gives 1.03", "least_change_taken_as_resolved": "0.65 eV"}}, "failed": {"barrier for electrons": "an error in a change of 1.63 eV, against a bar of 0.50 and 1.60 for predicting no change"}}, "known_limit": "Against 12 measured cases on GaN and SiC, ten of this method's conduction edges were within about 0.8 eV, as often high as low. MgO's was about 3 eV too low, and that of an oxide of Al and Ti 1.5 eV too high. So a change in the barrier for electrons between insulators was no better than predicting none.", "caveats": ["By our own rule, a cell is partly crystallised if its cations' strongest Bragg peak is over half a perfect crystal's. Glassy ones have 0.15 to 0.4 of it, and some lie between.", "The hybrid's gaps of these glasses can miss those of real films by about 2 eV either way. Silica's is 9.9 eV against a measured 8.9 (Afanas'ev and Stesmans, 2000), and MgO's barriers on GaN are 2.3 eV for holes and 0.1 for electrons, against a measured 1.2 and 2.8 (Supardan and colleagues, 2019)."], "quench_ps": 14.1, "partly_crystallised": false, "density_g_cm3": 6.228, "optical_permittivity_zz": 4.383, "gap_ev": {"r2scan": 2.089, "hse06": 3.07, "dielectric_dependent_pbe0": 3.602, "dielectric_dependent_pbe0_with_vibrations": 3.424}, "cations": {"In": {"anions_around": 5.562, "median_bond_angstrom": 2.168}, "Nb": {"anions_around": 6.0, "median_bond_angstrom": 1.99}}, "largest_force_left_ev_angstrom": 0.036, "structure_from_learned_potential": {"lattice_angstrom": [[11.422, 0.0, 0.0], [0.0, 11.422, 0.0], [0.0, 0.0, 11.422]], "sites_fractional": [["Nb", 0.8221, 0.6397, 0.2311], ["O", 0.8365, 0.6067, 0.0656], ["O", 0.89, 0.9627, 0.9915], ["In", 0.7674, 0.8862, 0.7489], ["In", 0.7491, 0.8684, 0.4128], ["Nb", 0.9482, 0.3056, 0.176], ["O", 0.7442, 0.4085, 0.5657], ["In", 0.7363, 0.8877, 0.0596], ["In", 0.3713, 0.3387, 0.9953], ["O", 0.4213, 0.4414, 0.8452], ["In", 0.2188, 0.2216, 0.2596], ["O", 0.7345, 0.5371, 0.7773], ["O", 0.7697, 0.6186, 0.3956], ["In", 0.9916, 0.5559, 0.989], ["In", 0.0963, 0.5618, 0.6647], ["In", 0.1391, 0.8183, 0.8872], ["Nb", 0.0086, 0.0403, 0.0635], ["O", 0.562, 0.5957, 0.5342], ["In", 0.3516, 0.328, 0.7067], ["O", 0.4116, 0.4183, 0.166], ["O", 0.6207, 0.9557, 0.5247], ["O", 0.9815, 0.4286, 0.4845], ["O", 0.5857, 0.1792, 0.4948], ["In", 0.5723, 0.3581, 0.526], ["O", 0.5481, 0.2624, 0.0298], ["O", 0.7859, 0.7985, 0.2134], ["In", 0.2546, 0.1025, 0.5129], ["O", 0.8927, 0.4585, 0.2552], ["O", 0.2685, 0.8147, 0.2196], ["O", 0.5238, 0.1905, 0.2716], ["O", 0.2298, 0.4733, 0.0239], ["O", 0.0019, 0.9456, 0.2081], ["O", 0.607, 0.4902, 0.9831], ["O", 0.6552, 0.0546, 0.0528], ["In", 0.033, 0.0747, 0.7334], ["O", 0.3538, 0.1506, 0.6577], ["O", 0.9886, 0.3741, 0.0253], ["O", 0.0652, 0.1358, 0.9225], ["O", 0.9945, 0.2482, 0.7194], ["In", 0.0939, 0.7861, 0.1859], ["O", 0.1868, 0.5996, 0.2381], ["O", 0.4601, 0.9632, 0.238], ["O", 0.9807, 0.6758, 0.282], ["Nb", 0.5831, 0.6106, 0.3639], ["In", 0.3084, 0.8886, 0.3761], ["O", 0.1936, 0.0488, 0.339], ["O", 0.6314, 0.0005, 0.7857], ["Nb", 0.3058, 0.5473, 0.1443], ["O", 0.5931, 0.7718, 0.372], ["In", 0.4765, 0.105, 0.1147], ["O", 0.3299, 0.6202, 0.6741], ["O", 0.9202, 0.9101, 0.4451], ["In", 0.011, 0.8207, 0.5764], ["O", 0.061, 0.1681, 0.1723], ["O", 0.8785, 0.1672, 0.0768], ["In", 0.0767, 0.2961, 0.5561], ["O", 0.7444, 0.2558, 0.8756], ["O", 0.1809, 0.888, 0.523], ["O", 0.2631, 0.2577, 0.8683], ["O", 0.1216, 0.7415, 0.7192], ["O", 0.1854, 0.9746, 0.781], ["O", 0.0813, 0.7092, 0.02], ["In", 0.8165, 0.3738, 0.4053], ["O", 0.5485, 0.7134, 0.7943], ["O", 0.3873, 0.6582, 0.0572], ["O", 0.0984, 0.3678, 0.2408], ["O", 0.3087, 0.1909, 0.0997], ["O", 0.0377, 0.5028, 0.8278], ["In", 0.7786, 0.587, 0.6049], ["In", 0.6808, 0.6428, 0.9214], ["In", 0.5301, 0.0821, 0.6469], ["In", 0.3994, 0.6205, 0.8507], ["O", 0.9372, 0.9257, 0.7123], ["O", 0.191, 0.5729, 0.4845], ["In", 0.4138, 0.8373, 0.1113], ["Nb", 0.5571, 0.0647, 0.3698], ["O", 0.3205, 0.7844, 0.8634], ["In", 0.6298, 0.395, 0.8225], ["O", 0.6477, 0.593, 0.205], ["In", 0.2802, 0.8285, 0.6675], ["O", 0.5716, 0.8116, 0.0224], ["O", 0.4177, 0.5836, 0.3429], ["O", 0.4013, 0.424, 0.5445], ["In", 0.5011, 0.8851, 0.8603], ["Nb", 0.3517, 0.5805, 0.5137], ["O", 0.7767, 0.791, 0.9021], ["In", 0.0654, 0.517, 0.3495], ["O", 0.9533, 0.6468, 0.5861], ["O", 0.2235, 0.2701, 0.4368], ["O", 0.5427, 0.2897, 0.7031], ["O", 0.6277, 0.4218, 0.3549], ["O", 0.1477, 0.9454, 0.0242], ["O", 0.6982, 0.0137, 0.3105], ["O", 0.734, 0.7702, 0.6065], ["In", 0.5483, 0.7906, 0.5858], ["O", 0.4027, 0.9917, 0.982], ["O", 0.1805, 0.3953, 0.6767], ["O", 0.3801, 0.7579, 0.502], ["In", 0.249, 0.0807, 0.9263], ["In", 0.5982, 0.4153, 0.1599], ["In", 0.0051, 0.0544, 0.3669], ["O", 0.0672, 0.1091, 0.5447], ["O", 0.7558, 0.3233, 0.1401], ["O", 0.4406, 0.9104, 0.6856], ["Nb", 0.7222, 0.2049, 0.0228], ["O", 0.4087, 0.0169, 0.4564], ["O", 0.9071, 0.223, 0.3337], ["In", 0.081, 0.3254, 0.859]]}, "structure_after_r2scan": {"lattice_angstrom": [[11.27, 0.25, -0.024], [0.25, 11.564, 0.25], [-0.024, 0.25, 11.273]], "sites_fractional": [["Nb", 0.8239, 0.6343, 0.2047], ["O", 0.859, 0.6038, 0.0506], ["O", 0.9018, 0.9636, 0.9941], ["In", 0.7516, 0.8904, 0.7199], ["In", 0.7511, 0.86, 0.418], ["Nb", 0.9489, 0.3039, 0.1738], ["O", 0.7411, 0.397, 0.5632], ["In", 0.7366, 0.8928, 0.0411], ["In", 0.3553, 0.3568, 0.0018], ["O", 0.4281, 0.4357, 0.8365], ["In", 0.2247, 0.2159, 0.2743], ["O", 0.744, 0.5197, 0.7664], ["O", 0.7698, 0.6003, 0.3983], ["In", 0.0688, 0.5519, 0.0126], ["In", 0.116, 0.5691, 0.6857], ["In", 0.1327, 0.835, 0.8916], ["Nb", 0.0188, 0.046, 0.0616], ["O", 0.5473, 0.5813, 0.53], ["In", 0.3472, 0.3259, 0.7072], ["O", 0.4106, 0.4387, 0.1647], ["O", 0.6414, 0.9422, 0.5582], ["O", 0.9669, 0.4305, 0.4844], ["O", 0.5834, 0.1713, 0.4991], ["In", 0.5698, 0.3512, 0.5233], ["O", 0.5488, 0.2761, 0.0341], ["O", 0.7875, 0.7937, 0.1979], ["In", 0.2428, 0.079, 0.5369], ["O", 0.8906, 0.4573, 0.247], ["O", 0.2658, 0.7849, 0.2322], ["O", 0.5084, 0.1887, 0.272], ["O", 0.264, 0.5243, 0.9962], ["O", 0.0083, 0.9502, 0.2117], ["O", 0.604, 0.5054, 0.9726], ["O", 0.6572, 0.0626, 0.0594], ["In", 0.0046, 0.0814, 0.7316], ["O", 0.3398, 0.1385, 0.6876], ["O", 0.0145, 0.3748, 0.0337], ["O", 0.0652, 0.1383, 0.9113], ["O", 0.9798, 0.2574, 0.7129], ["In", 0.082, 0.7857, 0.1938], ["O", 0.1644, 0.5735, 0.1944], ["O", 0.4341, 0.9692, 0.2382], ["O", 0.974, 0.6706, 0.2858], ["Nb", 0.6024, 0.61, 0.3697], ["In", 0.3117, 0.8892, 0.3747], ["O", 0.1944, 0.0446, 0.3486], ["O", 0.6255, 0.0019, 0.7989], ["Nb", 0.3295, 0.5832, 0.1811], ["O", 0.5952, 0.7699, 0.3823], ["In", 0.4717, 0.112, 0.1076], ["O", 0.3091, 0.6118, 0.6755], ["O", 0.9223, 0.9049, 0.442], ["In", 0.0128, 0.8212, 0.5837], ["O", 0.0652, 0.1646, 0.1763], ["O", 0.8853, 0.1754, 0.0677], ["In", 0.0747, 0.297, 0.5524], ["O", 0.7386, 0.2562, 0.8706], ["O", 0.1847, 0.8885, 0.5284], ["O", 0.2561, 0.2719, 0.8732], ["O", 0.1163, 0.7483, 0.7324], ["O", 0.1697, 0.9776, 0.7672], ["O", 0.0684, 0.7301, 0.0227], ["In", 0.8107, 0.3688, 0.398], ["O", 0.5433, 0.7019, 0.793], ["O", 0.4031, 0.6771, 0.0723], ["O", 0.0926, 0.3537, 0.2636], ["O", 0.3108, 0.212, 0.1122], ["O", 0.0397, 0.5082, 0.84], ["In", 0.8137, 0.5624, 0.5983], ["In", 0.7073, 0.6336, 0.8996], ["In", 0.5246, 0.0791, 0.6577], ["In", 0.3979, 0.6115, 0.8783], ["O", 0.9243, 0.931, 0.7062], ["O", 0.2023, 0.5743, 0.4524], ["In", 0.392, 0.8587, 0.1036], ["Nb", 0.5464, 0.0689, 0.376], ["O", 0.3193, 0.785, 0.8701], ["In", 0.6193, 0.3959, 0.8152], ["O", 0.6515, 0.596, 0.1998], ["In", 0.2835, 0.8155, 0.675], ["O", 0.5642, 0.8325, 0.0321], ["O", 0.4187, 0.5948, 0.3309], ["O", 0.3952, 0.4204, 0.5397], ["In", 0.502, 0.8759, 0.8619], ["Nb", 0.3531, 0.58, 0.513], ["O", 0.7649, 0.7971, 0.8851], ["In", 0.0609, 0.5132, 0.3483], ["O", 0.9778, 0.6429, 0.5802], ["O", 0.2325, 0.2508, 0.4575], ["O", 0.5366, 0.2793, 0.7001], ["O", 0.6218, 0.418, 0.3483], ["O", 0.1653, 0.956, 0.0257], ["O", 0.6841, 0.0037, 0.3176], ["O", 0.7437, 0.7425, 0.6008], ["In", 0.5522, 0.7736, 0.5966], ["O", 0.4011, 0.0088, 0.97], ["O", 0.1734, 0.3945, 0.6713], ["O", 0.3844, 0.7535, 0.5072], ["In", 0.2549, 0.0889, 0.8809], ["In", 0.5987, 0.4257, 0.15], ["In", 0.002, 0.0545, 0.3678], ["O", 0.0518, 0.1108, 0.5451], ["O", 0.7581, 0.3266, 0.1371], ["O", 0.4391, 0.9044, 0.6866], ["Nb", 0.7208, 0.2086, 0.0228], ["O", 0.4111, 0.0119, 0.4689], ["O", 0.8979, 0.2176, 0.3313], ["In", 0.0662, 0.327, 0.8531]]}, "run_times": ["r²SCAN and HSE06 on the channel's crystal in our DFT code (8 atoms): 8 s on 16 vCPUs (Intel Xeon).", "melt, quench and vibrations of the glass with PET-MAD, 6 runs (108 atoms): 2,076 to 2,560 s each on 4 vCPUs (AMD EPYC).", "r²SCAN relaxation of the glass in our DFT code, 6 runs (108 atoms): 312 to 765 s each on 16 vCPUs (AMD EPYC, Intel Xeon).", "levels of the glass in our DFT code, once with HSE06 and twice with dielectric-dependent PBE0, 6 runs (108 atoms): 258 to 495 s each on 16 vCPUs (AMD EPYC).", "melt and quench of the insulator on the channel with PET-MAD, 10 runs (288 atoms): 1,340 to 3,153 s each on 16 vCPUs (AMD EPYC).", "r²SCAN relaxation of the stack in our DFT code, 10 runs (384 atoms): 210 to 680 s each on 16 vCPUs (AMD EPYC, Intel Xeon)."]}